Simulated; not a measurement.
{"formula": "RaPb4S5", "space_group": "Immm", "property": "refractive index and optical absorption", "method": {"name": "r²SCAN with spin–orbit coupling, by independent particles, with the shift that would give HSE06's gap without the coupling, and without excitons, local fields or phonons", "program": "dft", "known_error": "In our tests it missed 15 measured gaps of compounds of Tl, Pb or Bi by 0.4 eV on average, mostly too low, and eight refractive indices were 4% too high."}, "notes": ["Each transition is smeared by 0.1 eV, which limits how well an onset is placed.", "The remaining notes are on the crystal's structure and ground state.", "Nearly all the compounds of Ra from which the hull is built are copies of like elements' compounds, so a missing competing phase is likelier than usual.", "Without spin–orbit coupling, the gap in r²SCAN+rVV10 of a compound of Pb, Bi or Po can be far wider than the real one, as it is in PbTe and Bi₂Te₃.", "With spin–orbit coupling a gap in r²SCAN+rVV10 is usually too narrow, so it needn't be nearer the real one than the gap without."], "caution": "Some of these results are doubtful; see the notes after them.", "values": {"refractive_index_at_long_wavelengths": 3.45, "electronic_permittivity": 11.9, "refractive_index_at_589_nm": 4.3, "refractive_index_at_589_nm_by_polarisation": {"along a": 4.28, "along b": 4.52, "along c": 4.1}, "birefringence_at_long_wavelengths": 0.144, "birefringence_at_589_nm": 0.419, "abbe_number": null, "onset_of_direct_absorption_at_1_per_μm_eV": 1.14, "onset_above_band_gap_eV": 0.15, "onset_of_direct_absorption_at_10_per_μm_eV": 1.79, "direct_absorption_at_589_nm_per_μm": 19, "efficiency_of_an_ideal_solar_cell_0.5_μm_thick_by_direct_absorption_percent": 27.8}, "structure": {"cell": {"a": 4.271, "b": 6.098, "c": 21.562}, "sites": [["Ra", "2a", 0, 0, 0], ["Pb", "4i", 0, 0, 0.2032], ["Pb", "4i", 0, 0, 0.3966], ["S", "2d", 0.5, 0, 0.5], ["S", "4j", 0.5, 0, 0.1106], ["S", "4j", 0.5, 0, 0.3033]], "relaxed_in": "r²SCAN+rVV10", "starting_structure": "a guess, made by putting other elements into another crystal's structure, with its cell estimated from like compounds, by learned potentials and a fit to DFT's volumes"}, "ground_state": {"method": "r²SCAN+rVV10", "program": "dft", "energy_above_hull_meV_per_atom": 23, "magnetic_order": "none"}, "notes_on_the_results": {"notes": ["Every transition is moved up by 0.24 eV, which without the coupling would make the least direct gap 1.67 eV, as in HSE06. The coupling narrows r²SCAN's least direct gap by 0.63 eV, to 0.80 eV, which the shift makes 1.04 eV. It narrows r²SCAN's band gap by 0.60 eV, and the same change turns the 1.58 eV in HSE06 into 0.99 eV.", "The polarisations' onsets lie close together: their spread, from where one reaches 1 per μm to where all do, is 0.06 eV.", "Up to 8 eV, the mean ε₂, smoothed by 0.1 eV, has a peak of 20 at 3.2 eV.", "Light of 589 nm lies above the direct gap, so the index there is the real part of a complex one, which we haven't tested and which can change fast with the wavelength. The mean index rises by 0.0539 from 656 to 486 nm, for an Abbe number of 61.1, which doesn't count, since the crystal absorbs at or near those wavelengths.", "Sunlight (AM1.5G) offers 48.9 mA/cm² above the band gap of 0.99 eV, of which a film 500 nm thick on a mirror, with no reflection at its front, absorbs 43.4. With only the radiative loss of a perfect absorber with that gap, a film's efficiency would be 27.8%.", "Without the coupling, by the same functional and shift, absorption would reach 1 per μm at 1.73 eV, which is 0.15 eV above its band gap of 1.58 eV; the spread between polarisations would be 0.21 eV; at 589 nm the absorption would be 5.4 per μm and the index 3.87; a film's efficiency would be 25.7%."]}, "run_times": {"this_property": ["r²SCAN single point, 2 runs (10 atoms): 13 s (36 k-points) and 33 s (200 k-points) on 4 vCPUs (Intel Xeon).", "r²SCAN single point with band energies, 4 runs (10 atoms, 36 k-points): from 23 s (bands at 17 k-points) to 33 s (bands at 47 k-points) on 4 vCPUs (Intel Xeon), summing to 1.9 min.", "HSE06 single point with band energies (10 atoms, 64 k-points, bands at 5 k-points): 24 s on 32 vCPUs (Intel Xeon).", "r²SCAN+SOC single point with band energies (10 atoms, 36 k-points, with a search for the band edges over many further k-points): 3.1 min on 16 vCPUs (Intel Xeon).", "r²SCAN+SOC single point with independent-particle optics (10 atoms, 144 k-points, 3,888-point k-mesh for the optics, 112 empty bands): 40 min on 32 vCPUs (Intel Xeon).", "r²SCAN single point with independent-particle optics (10 atoms, 144 k-points, 3,888-point k-mesh for the optics, 56 empty bands): 6.2 min on 16 vCPUs (Intel Xeon).", "r²SCAN single point with independent-particle optics (10 atoms, 64 k-points, 56 empty bands, k·p interpolation between the k-points): 3.9 min on 4 vCPUs (Intel Xeon).", "Together these used 25 vCPU-hours."]}}